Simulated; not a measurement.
{"formula": "Cs2PtI6", "space_group": "Fm-3m", "property": "orbital make-up of the electronic states", "method": {"name": "r²SCAN+rVV10, with Löwdin's projections of the states", "program": "our DFT code", "known_error": "In our tests on 61 crystals, our DFT code and VASP agreed within 0.05 eV on a centre and 1 point on a share nine times in ten, but another choice of orbitals often changes a share by 10 to 60% of itself, and typically moves a centre by 0.1 eV, or by 0.3 for an early metal's d and 0.7 for a metal's p."}, "notes": ["Our DFT code projects the states on free atoms' orbitals, made orthogonal by Löwdin's method, and our own script averages over energy, so counts and shares are approximate.", "A shell's centre is the mean energy of the middle 80% of its filled states, over all its element's atoms, and its marks are the means around their 10% and 90% points. Its count includes its share of the bonds, so a formally empty shell has one too.", "Energies are from the valence-band top, and states are counted down to −12 eV, or −17 for Cs 5p and I 5p. A shell may have gaps between its marks, so its centre is a mean and needn't be a level. Weight in a distant band can pull a mark far out, and the centre too.", "The shares of the highest filled and the lowest empty state are means over any states that are degenerate with them. Those within 0.3 eV can differ, since a flatter band nearby can outweigh that state.", "The rest of the states lies in shells that aren't named, such as most elements' outer s, or in no orbital, as between the atoms. Most metals' empty p shells aren't projected on, so their neighbours' counts and shares take in part of that weight.", "The empty d shell of Cs isn't projected on, so the other atoms' shares take in part of that weight.", "These states are calculated without spin–orbit coupling, which would split Cs 5p, I 5p and Pt 5d."], "caution": "The crystal's structure or ground state is in some doubt; see the notes after the results.", "structure": {"cell": {"a": 11.329}, "sites": [["Cs", "8c", 0.25, 0.25, 0.25], ["Pt", "4a", 0, 0, 0], ["I", "24e", 0.2378, 0, 0]], "relaxed_in": "r²SCAN+rVV10", "starting_structure": "a measured one from the Crystallography Open Database"}, "values": {"filled_shells": {"Cs 5p": {"electrons_per_atom": 6.0, "centre_eV": -7.39, "lower_mark_eV": -7.4, "upper_mark_eV": -7.3}, "Pt 5d": {"electrons_per_atom": 8.7, "centre_eV": -3.61, "lower_mark_eV": -4.5, "upper_mark_eV": -1.1}, "I 5p": {"electrons_per_atom": 5.3, "centre_eV": -1.62, "lower_mark_eV": -4.1, "upper_mark_eV": -0.4}}, "shares_within_0.3_eV_of_the_valence_band_top_percent": {"I 5p": 99, "the rest": 1}, "shares_within_0.3_eV_of_the_conduction_band_bottom_percent": {"I 5p": 60, "Pt 5d": 33, "the rest": 8}, "shares_of_the_highest_filled_state_percent": {"I 5p": 100}, "shares_of_the_lowest_empty_state_percent": {"I 5p": 56, "Pt 5d": 35, "the rest": 8}}, "ground_state": {"method": "r²SCAN+rVV10", "program": "our DFT code", "energy_above_hull_meV_per_atom": 0, "magnetic_order": "none"}, "notes_on_the_results": {"notes": ["The highest energy at which Cs 5p holds most of the states is −7.32 eV, and the next band begins 2.05 eV above that.", "The remaining notes are on the crystal's structure and ground state.", "Learned potentials relaxed some other structures of this formula and put them higher, and DFT didn't calculate them, so one may still be lower.", "In our tests on compounds of Rh, Ir, Pd, Pt or Au with oxygen or a halogen, so narrow a gap in r²SCAN+rVV10 was typically 45 to 65% narrower than HSE06's, which may itself be too wide."]}, "run_times": {"this_property": ["Our DFT code, r²SCAN+rVV10 single point with density of states (9 atoms, 5×5×5 k-mesh, 9×9×9 k-mesh for the density of states): 13 s on 16 vCPUs (AMD EPYC)."]}}